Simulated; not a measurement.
{"formula": "WMo4", "space_group": "C2/m", "property": "orbital make-up of the electronic states", "method": {"name": "r²SCAN, with Löwdin's projections of the states", "program": "our DFT code", "known_error": "In our tests on 61 crystals, our DFT code and VASP agreed within 0.05 eV on a centre and 1 point on a share nine times in ten, but another choice of orbitals often changes a share by 10 to 60% of itself, and typically moves a centre by 0.1 eV, or by 0.3 for an early metal's d and 0.7 for a metal's p."}, "notes": ["Our DFT code projects the states on free atoms' orbitals, made orthogonal by Löwdin's method, and our own script averages over energy, so counts and shares are approximate.", "A shell's centre is the mean energy of the middle 80% of its filled states, over all its element's atoms, and its marks are the means around their 10% and 90% points. Its count includes its share of the bonds, so a formally empty shell has one too.", "Energies are from the Fermi level, and states are counted down to −17 eV. A shell may have gaps between its marks, so its centre is a mean and needn't be a level. Weight in a distant band can pull a mark far out, and the centre too.", "Densities of states are of both spins, and are converged to about 5%, except beside narrow peaks and in dips. Those at the Fermi level are averaged over about 0.1 eV, so beside a steep edge they take in its tail.", "The rest of the states lies in shells that aren't named, such as most elements' outer s, or in no orbital, as between the atoms. Most metals' empty p shells aren't projected on, so their neighbours' counts and shares take in part of that weight.", "These states are calculated without spin–orbit coupling, which would split W 5d."], "structure": {"cell": {"a": 13.011, "b": 4.46, "c": 2.732, "beta": 98.06}, "sites": [["W", "2a", 0, 0, 0], ["Mo", "4i", 0.2, 0, 0.7997], ["Mo", "4i", 0.3999, 0, 0.5979]], "relaxed_in": "r²SCAN", "starting_structure": "a calculated one from the Alexandria database"}, "values": {"filled_shells": {"W 5d": {"electrons_per_atom": 4.8, "centre_eV": -3.1, "lower_mark_eV": -5.0, "upper_mark_eV": -1.2}, "Mo 4d": {"electrons_per_atom": 5.2, "centre_eV": -3.02, "lower_mark_eV": -4.9, "upper_mark_eV": -1.2}}, "states_at_the_fermi_level_per_eV_per_atom": 0.52, "mean_states_per_eV_per_atom_in_ranges_from_the_fermi_level": {"−1.5 to 0 eV": 0.54, "−0.3 to 0 eV": 0.47, "0 to 0.3 eV": 0.62, "0 to 1.5 eV": 0.91}, "shares_at_the_fermi_level_percent": {"Mo 4d": 72, "W 5d": 15, "the rest": 13}, "states_at_the_fermi_level_per_eV_per_atom_of_its_element": {"W 5d": 0.38, "Mo 4d": 0.47}}, "ground_state": {"method": "r²SCAN", "program": "our DFT code", "energy_above_hull_meV_per_atom": 3, "magnetic_order": "none"}, "notes_on_the_results": {"notes": ["Within 1.5 eV of the Fermi level the density of states, per eV and atom and averaged over about 0.1 eV, is highest (1.22) at +1.40 eV. Within 1.5 eV of the Fermi level it is lowest (0.45) at −0.60 eV."]}, "run_times": {"this_property": ["Our DFT code, r²SCAN single point with density of states (5 atoms, 1,053 k-points, 6,144-point k-mesh for the density of states): 22 s on 16 vCPUs (AMD EPYC)."]}}